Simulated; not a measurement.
{"formula": "SrMg2BiSb", "space_group": "P3m1", "property": "electric field gradients and quadrupole couplings", "method": {"name": "r²SCAN+rVV10", "program": "dft", "known_error": "In our tests on 74 crystals, 83 quadrupole couplings of various elements lay typically 10% from the measured ones, and within 25% four times in five, though small ones can be far off."}, "notes": ["The gradients are for atoms at rest. Vzz is the tensor's principal value of largest size. A coupling is the size of eQVzz/h, for the isotope's tabulated quadrupole moment Q (Stone, IAEA, INDC(NDS)-0833, 2021, and for Bi arXiv:2503.19488). A site's number counts its element's sites in the structure's order. The gradients are calculated with harder PAW data than usual, which can change the gradients at elements other than Bi by about a tenth.", "Spin–orbit coupling is left out, which can move the gradients at and beside Bi and Sb. In our tests it moved some heavy elements' by next to nothing, and Bi's in Bi₂Se₃ by over half.", "The remaining notes are on the crystal's structure and ground state.", "Without spin–orbit coupling, the gap in r²SCAN+rVV10 of a compound of Pb, Bi or Po can be far wider than the real one, as it is in PbTe and Bi₂Te₃.", "With spin–orbit coupling a gap in r²SCAN+rVV10 is usually too narrow, so it needn't be nearer the real one than the gap without."], "structure": {"cell": {"a": 4.753, "c": 7.875}, "sites": [["Sr", "1a", 0, 0, 0], ["Mg", "1b", "1/3", "2/3", 0.3668], ["Mg", "1c", "2/3", "1/3", 0.6203], ["Bi", "1b", "1/3", "2/3", 0.743], ["Sb", "1c", "2/3", "1/3", 0.2532]], "relaxed_in": "r²SCAN+rVV10", "starting_structure": "a calculated one from the Open Quantum Materials Database"}, "values": {"sites": {"Sr": {"Vzz_1e21_V_per_m2": -0.4, "asymmetry": 0.0, "isotope": "87Sr", "quadrupole_coupling_size_MHz": 2.96, "highest_NQR_line_MHz": 0.493}, "Mg1": {"Vzz_1e21_V_per_m2": 0.076, "asymmetry": 0.0, "isotope": "25Mg", "quadrupole_coupling_size_MHz": 0.364, "highest_NQR_line_MHz": 0.109}, "Mg2": {"Vzz_1e21_V_per_m2": -0.093, "asymmetry": 0.0, "isotope": "25Mg", "quadrupole_coupling_size_MHz": 0.447, "highest_NQR_line_MHz": 0.134}, "Bi": {"Vzz_1e21_V_per_m2": 4.07, "asymmetry": 0.0, "Vzz_axis": "along c (towards a neighbouring Mg)", "isotope": "209Bi", "quadrupole_coupling_size_MHz": 41.6, "highest_NQR_line_MHz": 6.93}, "Sb": {"Vzz_1e21_V_per_m2": -0.87, "asymmetry": 0.0, "isotope": "121Sb", "quadrupole_coupling_size_MHz": 11.5, "highest_NQR_line_MHz": 3.44}}}, "ground_state": {"method": "r²SCAN+rVV10", "program": "dft", "energy_above_hull_meV_per_atom": 2, "magnetic_order": "none"}, "notes_on_the_results": {"notes": ["By Löwdin's projections, Bi's p orbital along the axis of Vzz holds 1.54 electrons, and the two across it 1.54 each on average. These counts move charge from anions to cations, so they compare only between sites with like neighbours, and to about 0.03 electron. In our tests an imbalance of under 0.2 electron followed the gradient poorly."]}, "run_times": {"this_property": ["r²SCAN+rVV10 single point with electric field gradients (5 atoms, 288 k-points, 800 eV cutoff): 37 s on 4 vCPUs (AMD EPYC).", "r²SCAN+rVV10 single point (5 atoms, 288 k-points): 20 s on 4 vCPUs (AMD EPYC).", "Together these used 3.8 vCPU-minutes."]}}